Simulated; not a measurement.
{"formula": "CuAlSnS4", "space_group": "Imma", "property": "electric field gradients and quadrupole couplings", "method": {"name": "r²SCAN", "program": "dft", "known_error": "In our tests on 74 crystals, 83 quadrupole couplings of various elements lay typically 10% from the measured ones, and within 25% four times in five, though small ones can be far off."}, "notes": ["The gradients are for atoms at rest. Vzz is the tensor's principal value of largest size. A coupling is the size of eQVzz/h, for the isotope's tabulated quadrupole moment Q (Stone, IAEA, INDC(NDS)-0833, 2021). A site's number counts its element's sites in the structure's order.", "Spin–orbit coupling is left out, which can move the gradients at and beside Sn. In our tests it moved some heavy elements' by next to nothing, and Bi's in Bi₂Se₃ by over half.", "The remaining notes are on the crystal's structure and ground state.", "r²SCAN puts Cu's and Ag's filled d levels too high, so such a compound's gap is typically 0.6 to 1.1 eV too narrow, and can close."], "caution": "Some of these results are doubtful; see the notes after them.", "structure": {"cell": {"a": 7.151, "b": 7.288, "c": 10.189}, "sites": [["Cu", "4e", 0, 0.25, 0.6333], ["Al", "4c", 0.25, 0.25, 0.25], ["Sn", "4a", 0, 0, 0], ["S", "8h", 0, 0.0212, 0.2492], ["S", "8i", 0.2493, 0.25, 0.4903]], "relaxed_in": "r²SCAN", "starting_structure": "a calculated one from the Materials Project"}, "values": {"sites": {"Cu": {"Vzz_1e21_V_per_m2": 0.26, "asymmetry": 0.98, "isotope": "63Cu", "quadrupole_coupling_size_MHz": 1.36, "highest_NQR_line_MHz": 0.782}, "Al": {"Vzz_1e21_V_per_m2": 0.23, "asymmetry": 0.73, "isotope": "27Al", "quadrupole_coupling_size_MHz": 0.821, "highest_NQR_line_MHz": 0.227}, "Sn": {"Vzz_1e21_V_per_m2": -2.46, "asymmetry": 0.4}, "S1": {"Vzz_1e21_V_per_m2": 4.23, "asymmetry": 0.27, "isotope": "33S", "quadrupole_coupling_size_MHz": 7.1, "highest_NQR_line_MHz": 3.59}, "S2": {"Vzz_1e21_V_per_m2": -3.68, "asymmetry": 0.39, "isotope": "33S", "quadrupole_coupling_size_MHz": 6.17, "highest_NQR_line_MHz": 3.16}}}, "ground_state": {"method": "r²SCAN", "program": "dft", "energy_above_hull_meV_per_atom": 0, "magnetic_order": "none"}, "notes_on_the_results": {"notes": ["By Löwdin's projections, Cu's d orbitals hold 9.79 electrons, and dxy + dx²−y² − (dxz + dyz)/2 − dz² is +0.01, with z along the axis of Vzz. These counts move charge from anions to cations, so they compare only between sites with like neighbours, and to about 0.03 electron. A positive imbalance makes Vzz more positive, but uneven p orbitals, which aren't counted, often outweigh it.", "Where the asymmetry is near 1, Vzz's sign and axis say little."]}, "run_times": {"this_property": ["r²SCAN single point with electric field gradients (14 atoms, 144 k-points): 11 s on 4 vCPUs (AMD EPYC).", "r²SCAN single point (14 atoms, 144 k-points): 18 s on 4 vCPUs (AMD EPYC).", "Together these used 1.9 vCPU-minutes."]}}